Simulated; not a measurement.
{"formula": "Pb2NpS4", "space_group": "Pbam", "property": "refractive index and optical absorption", "method": {"name": "r²SCAN+rVV10 by independent particles, moved to HSE06's gap, without excitons, local fields, phonons or spin–orbit coupling", "program": "dft", "known_error": "We have no test on magnets, and in our tests on 54 other crystals with direct gaps over 1.2 eV, it missed the refractive index measured below the gap by 3% on average."}, "notes": ["In a magnet one shift for all transitions is crude, and those within an ion's own shell, which colour many such crystals, are missing. With Pb and Np, spin–orbit coupling could lower the edge by anything from almost nothing to about 1.2 eV, and no value from this spectrum is corrected for that. If p, d or f levels of Pb and Np form a band edge, spin–orbit coupling mixes them, which can brighten a weak or forbidden transition, though not one that parity forbids. r²SCAN+rVV10 misplaces the f levels of Np, so the transitions from or to them are unreliable.", "Spin–orbit coupling, which is left out, splits a partly filled f shell, and may change the gap and this spectrum markedly.", "The onsets share the error of HSE06's gap. We have no test on such magnets, and in our tests on four magnetic dioxides of actinides HSE06 missed the measured gap by 0.3 eV on average.", "Coordinates of k are in the reciprocal axes of the conventional cell.", "The remaining notes are on the crystal's structure and ground state.", "A partly filled 5f shell has several states in r²SCAN, and a calculation can end in one that is up to 0.1 eV per atom above the lowest, with another gap and another ranking of the magnetic orders.", "The ground state's moments on neptunium are the spins alone, without the orbital moments that spin–orbit coupling brings. The real moments on neptunium, and their order, may be quite different, or they may vanish.", "r²SCAN puts the filled 5f levels of neptunium too high and the empty ones too low, so the real gap may be much wider than r²SCAN's.", "r²SCAN+rVV10 can choose the wrong magnetic order, or give one to a crystal that really has none."], "caution": "Some of these results are doubtful; see the notes after them.", "structure": {"cell": {"a": 7.318, "b": 12.31, "c": 4.099}, "sites": [["Pb", "4g", 0.1074, 0.3272, 0], ["Np", "2b", 0, 0, 0.5], ["S", "4g", 0.2357, 0.0425, 0], ["S", "4h", 0.1274, 0.7969, 0.5]], "relaxed_in": "r²SCAN+rVV10", "starting_structure": "a calculated one from the Alexandria database"}, "values": {"refractive_index_at_long_wavelengths": 2.85, "electronic_permittivity": 8.15, "refractive_index_at_589_nm": 3.17, "refractive_index_at_589_nm_by_polarisation": {"along a": 3.29, "along b": 2.98, "along c": 3.23}, "birefringence_at_long_wavelengths": 0.164, "birefringence_at_589_nm": 0.308, "abbe_number": null, "onset_of_direct_absorption_at_1_per_μm_eV": 1.78, "onset_above_band_gap_eV": 0.32, "onset_of_direct_absorption_at_10_per_μm_eV": 3.17, "direct_absorption_at_589_nm_per_μm": 3.0, "efficiency_of_an_ideal_solar_cell_0.5_μm_thick_by_direct_absorption_percent": 21.5}, "ground_state": {"method": "r²SCAN+rVV10", "program": "dft", "energy_above_hull_meV_per_atom": 17, "magnetic_order": "ferromagnetic", "kind_of_order_is_decided_in_this_method": false}, "notes_on_the_results": {"notes": ["Every transition is moved up by 0.72 eV, which makes the least direct gap 1.47 eV, as in HSE06. That is also its band gap, to within 0.02 eV.", "The transition across r²SCAN+rVV10's least direct gap, at the zone-boundary point k = (0, 0, 0.5), is forbidden or nearly so: its Kane energy 2|p|²/m is under 0.01 eV. The first transition at that point whose mean Kane energy is 1 eV or more lies 1.78 eV higher.", "Direct absorption that is under 1 per μm, but can still matter in a thick piece, begins at the least direct gap of 1.47 eV.", "The polarisations' onsets lie close together: their spread, from where one reaches 1 per μm to where all do, is 0.01 eV.", "Up to 8 eV, the mean ε₂, smoothed by 0.1 eV, has a peak of 16 at 4.9 eV.", "Light of 589 nm lies above the direct gap, so the index there is the real part of a complex one, which we haven't tested and which can change fast with the wavelength. The mean index rises by 0.0962 from 656 to 486 nm, for an Abbe number of 22.5, which doesn't count, since the crystal absorbs at or near those wavelengths.", "Sunlight (AM1.5G) offers 30.4 mA/cm² above the band gap of 1.46 eV, of which a film 500 nm thick on a mirror, with no reflection at its front, absorbs 20.2. With only the radiative loss of a perfect absorber with that gap, a film's efficiency would be 21.5%.", "The remaining notes are on the crystal's structure and ground state.", "The magnetic order is undecided, since the lowest states are too close to rank with confidence.", "The gap depends on the order: in r²SCAN+rVV10 and on the same k-points, another state, with opposed spins and no net moment, has a gap that is 0.11 eV wider."]}, "run_times": {"this_property": ["HSE06 single point with band energies, 2 runs (14 atoms, 30 k-points, bands at 7 k-points, spin-polarised): 5.2 to 8.8 min each on 16 vCPUs (Intel Xeon).", "PBEsol+U single point, 2 runs (14 atoms, 6 k-points, spin-polarised): 18 to 42 s each on 4 vCPUs (Intel Xeon).", "PBEsol+U search for the lowest filling of the orbitals (14 atoms, 6 k-points, spin-polarised, light settings): 3.0 min on 4 vCPUs (Intel Xeon).", "r²SCAN+rVV10 single point with independent-particle optics, 2 runs (14 atoms, 112 k-points, spin-polarised): 99 s (1 k-point for the optics, 46 empty bands) and 11 min (91 empty bands, k·p interpolation between the k-points) on 16 vCPUs (Intel Xeon).", "Together these used 7.5 vCPU-hours."]}}